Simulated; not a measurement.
{"material": "amorphous Ta₅₀Ti₃₀Bi₂₀ oxide", "nominal_atomic_percent": {"Bi": 6.35, "O": 68.25, "Ta": 15.87, "Ti": 9.52}, "how_its_cells_were_made": "The learned potential PET-MAD-S 1.6 cooled 6 melts of about 99 atoms (starting temperature 4100 to 4400 K) at 90 to 96 K/ps, with its pressure corrected to DFT's, to 45% of their starting temperature, and then to 300 K in a few ps. VASP, in r²SCAN+rVV10 without spin, then relaxed each glass's atoms and volume at 0 K. Springs kept the hot anions from pairing. So fast a quench leaves more disorder than a real glass has, and the composition may really crystallise or unmix.", "cell": "Number 5 of 6. One cell's values scatter about the glass's.", "atoms_in_the_cell": {"Bi": 6, "O": 67, "Ta": 16, "Ti": 9}, "structure": {"method": "A learned potential's quench, last relaxed in r²SCAN+rVV10 by our DFT code.", "cubic_cell_side_angstrom": 10.86, "positions_angstrom": {"Bi": [[7.99, 0.08, 4.24], [7.65, 0.86, 10.79], [0.22, 0.09, 7.23], [8.4, 5.45, 0.05], [9.76, 8.51, 1.85], [1.17, 0.14, 3.63]], "O": [[5.02, 4.92, 7.8], [5.25, 7.29, 3.8], [10.24, 5.17, 9.4], [0.84, 2.1, 5.75], [4.56, 10.26, 8.34], [2.0, 4.56, 5.45], [6.09, 4.04, 2.98], [3.85, 8.84, 5.39], [9.76, 9.85, 3.63], [6.77, 3.65, 0.08], [2.37, 2.8, 3.47], [7.46, 4.62, 8.51], [2.18, 4.3, 8.47], [4.62, 9.52, 2.74], [2.87, 6.85, 7.45], [10.07, 7.23, 4.2], [1.0, 5.52, 3.18], [5.79, 6.01, 1.32], [4.73, 2.38, 1.46], [7.83, 2.47, 5.04], [9.48, 1.53, 0.69], [0.78, 7.88, 8.82], [7.08, 8.89, 3.38], [8.64, 6.52, 7.08], [6.93, 9.35, 8.93], [2.46, 6.27, 10.4], [1.85, 9.15, 2.92], [8.54, 9.71, 0.24], [0.65, 9.65, 5.44], [1.13, 3.85, 1.14], [4.49, 3.12, 5.54], [4.89, 7.23, 9.18], [4.55, 4.61, 10.23], [9.48, 0.69, 5.82], [6.92, 0.47, 1.8], [6.09, 7.34, 6.51], [7.98, 9.03, 5.56], [5.72, 10.36, 5.79], [5.55, 1.41, 3.75], [10.02, 4.48, 4.89], [3.22, 8.86, 10.38], [0.54, 7.01, 0.91], [6.76, 4.73, 5.6], [2.39, 9.7, 7.21], [9.7, 9.13, 7.46], [4.77, 0.15, 10.81], [3.04, 2.41, 10.43], [10.11, 2.2, 3.45], [3.07, 0.73, 2.16], [0.43, 9.62, 0.26], [0.96, 1.46, 1.25], [0.24, 5.28, 7.1], [5.92, 8.69, 0.55], [9.16, 7.45, 9.63], [0.27, 7.41, 6.35], [0.32, 2.36, 9.51], [2.99, 0.67, 5.01], [5.43, 2.03, 8.86], [8.03, 7.12, 1.7], [3.44, 4.45, 1.68], [3.31, 1.42, 7.42], [9.83, 3.05, 7.3], [1.91, 0.26, 9.56], [3.13, 6.99, 2.11], [9.74, 0.1, 9.25], [9.35, 4.27, 1.47], [2.15, 7.15, 4.73]], "Ta": [[2.6, 2.81, 5.28], [1.84, 5.67, 1.56], [5.06, 8.94, 9.73], [1.49, 8.18, 10.47], [3.67, 1.0, 9.36], [3.88, 10.64, 6.44], [2.7, 2.54, 1.46], [6.05, 8.55, 5.13], [9.76, 2.66, 5.46], [4.99, 0.46, 2.13], [0.5, 5.81, 5.07], [3.42, 5.64, 8.82], [6.11, 3.15, 4.56], [5.88, 3.78, 9.16], [6.22, 7.7, 2.1], [8.75, 9.21, 9.19]], "Ti": [[0.26, 3.89, 8.46], [0.29, 0.79, 10.44], [10.35, 2.81, 1.76], [6.93, 5.73, 7.02], [10.2, 6.68, 8.01], [9.85, 8.63, 5.32], [5.29, 4.25, 1.28], [2.14, 8.08, 6.36], [3.24, 8.18, 3.46]]}}, "density": {"method": "The volume that VASP's r²SCAN+rVV10 gave after the learned potential's quench.", "known_error": "It was 4% from the measured density (root mean square) in 45 oxide glasses and dense films.", "g_per_cm3": 7.33}, "thermal_conductivity": {"method": "Calculated by the harmonic theory of Allen and Feldman, in r²SCAN+rVV10 without spin, by our plane-wave PAW DFT code. That relaxed the cell's atoms again at its volume, to 0.003 eV/Å, and found its force constants by perturbation theory, at 500 eV and Γ. They were interpolated to 4×4×4 wavevectors, with the long-ranged forces of the Born charges. A mode's diffusivity sums its couplings to the others by the heat flux, and we gave that sum's delta function a Gaussian's standard deviation of 1.1 meV, which is four spacings of the lower half of the modes. The modes have Bose–Einstein statistics, and the structure is frozen at every temperature. Anharmonicity, the long free paths of sound waves, any electrons' heat and a film's interfaces are left out.", "known_error": "It usually reads low, and it failed its check on films. For about 55 bulk oxide glasses at room temperature, it gave a median 0.8 of the measured value, and 0.65 to 1.1 for eight in ten. About a quarter of those were measured as diffusivities, which we multiplied by our own heat capacities. For 19 oxide and nitride films the median was 0.8 too, but that range was 0.5 to 1.6, and it predicted the changes between one laboratory's films no better than assuming none. In–Zn and In–Ga–Zn oxides read 0.45 to 0.75, and no oxide of Hf or Zr could be checked. Other temperatures are nearly unchecked, and the cold values can be much lower still, as Si₃N₄'s was at 100 K.", "cautions": ["Some of these results are doubtful; see the notes after them."], "at_300_k_w_per_m_k": 0.776, "along_x_y_and_z_at_300_k_w_per_m_k": [0.759, 0.783, 0.784], "by_temperature_w_per_m_k": {"100 K": 0.364, "150 K": 0.516, "200 K": 0.631, "250 K": 0.714, "300 K": 0.776, "400 K": 0.854, "500 K": 0.899, "600 K": 0.926}, "notes_on_the_results": {"cautions": ["In this cell, some interpolated modes away from Γ are imaginary, and are left out."]}}, "dielectric_response": {"method": "Perturbation theory in r²SCAN+rVV10 by our DFT code, on a shifted 2×2×2 mesh, with the ions' part from the harmonic modes at Γ. One soft mode can dominate that part in a cell.", "known_error": "These weren't themselves checked against measurements. In 356 oxide cells both constants were a median 2% above those of a method in VASP, whose static constant erred by about 25% against measured oxides. That one was 1.6 to 1.8 times too high for five of nine films with much La or Zr, and only 0.4 to 0.6 of the four highest measured constants, those of Nb₂O₅, SrTa₂O₆, LaLuO₃ and a bismuth borate.", "electronic_dielectric_constant": 5.11, "static_dielectric_constant": 45.5, "mean_born_charges_e": {"Bi": 4.66, "O": -2.67, "Ta": 6.45, "Ti": 5.31}}, "run_times": ["r²SCAN+rVV10 relaxation, perturbation theory with a field and Allen–Feldman sums in our DFT code (98 atoms): 694 s on 16 vCPUs (AMD EPYC)."]}